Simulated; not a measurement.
{"series": "X–H → bare X + H in a nearby bond (X is the site's own atom), at the dangling bond that H112 leaves in a stack of SiO₂ on relaxed Si₀.₇₅Ge₀.₂₅(001), and in stacks of the same bonding, by the channel's share of Ge", "what_changes": "the channel's share of Ge", "about": "These values are gathered from the members' own records, and the series may have further members that aren't given here. A pair of members is compared in the methods that have both. The methods disagree on it if two put it in opposite orders, each by more than any stated margin, and it's otherwise too close to tell if one is within that margin. Signs are counted likewise. A percentage is null where the mean size is within the margin. Agreement between methods doesn't show that they're right.", "quantities": [{"quantity": "the barrier from the start, in eV", "methods_and_checks": [{"for": ["25%: a dangling bond on Ge, backed by three Si, with Si₀.₇₅Ge₀.₂₅"], "about": "Plane-wave PAW DFT, with waves that fade out about a cutoff of 510 eV and end at 561, the one k-point (¼, ¼, ¼) and 0.01 eV of Gaussian smearing. A learned potential proposed each route, and r²SCAN and HSE06 each relaxed its ends and its elastic band, unless a member's note says otherwise. The other hybrids are single points on HSE06's path, and the other functionals on r²SCAN's. Each member has its own lowest route, so the partner atoms can differ, as well as what the series changes. A route has a start and an end. Each is this route's own local minimum, with the reactants or the products side by side, and their lowest form can lie well under it. Against 10 measured activation energies of H₂'s reaction with dangling bonds and of the H's loss, with zero-point terms, HSE06 was 0.35 eV off on average (16% of their size). That missed our marks, but beat predicting no change between like cases. The others' mean misses were: HISS 0.36 eV (17%), r²SCAN 0.39 eV (18%). At the Si and Ge of a channel, its barriers counted from H₂ in the gas were on average 0.33 eV too low (21%), and its energies to free an H atom 0.48 eV too high (18%). Some of the measured barriers count from H₂ dissolved in the oxide, which could move that first error by 0.1 eV (6%) either way. Those are all in Si, SiGe, SiC or SiO₂, and no other material's, passivant's or step's energy was checked. On SiO₂ on relaxed Si₀.₇₅Ge₀.₂₅(001): The alloy's order has two planes of pure Si and two of half Ge in turn, which a trend with depth will follow."}, {"for": ["50%: a dangling bond on Ge, backed by two Si and one Ge, with Si₀.₅Ge₀.₅"], "about": "Plane-wave PAW DFT, with waves that fade out about a cutoff of 510 eV and end at 561, the one k-point (¼, ¼, ¼) and 0.01 eV of Gaussian smearing. A learned potential proposed each route, and r²SCAN and HSE06 each relaxed its ends and its elastic band, unless a member's note says otherwise. The other hybrids are single points on HSE06's path, and the other functionals on r²SCAN's. Each member has its own lowest route, so the partner atoms can differ, as well as what the series changes. A route has a start and an end. Each is this route's own local minimum, with the reactants or the products side by side, and their lowest form can lie well under it. Against 10 measured activation energies of H₂'s reaction with dangling bonds and of the H's loss, with zero-point terms, HSE06 was 0.35 eV off on average (16% of their size). That missed our marks, but beat predicting no change between like cases. The others' mean misses were: HISS 0.36 eV (17%), r²SCAN 0.39 eV (18%). At the Si and Ge of a channel, its barriers counted from H₂ in the gas were on average 0.33 eV too low (21%), and its energies to free an H atom 0.48 eV too high (18%). Some of the measured barriers count from H₂ dissolved in the oxide, which could move that first error by 0.1 eV (6%) either way. Those are all in Si, SiGe, SiC or SiO₂, and no other material's, passivant's or step's energy was checked."}, {"for": ["75%: a dangling bond on Ge, backed by two Ge and one Si, with Si₀.₂₅Ge₀.₇₅"], "about": "Plane-wave PAW DFT, with waves that fade out about a cutoff of 510 eV and end at 561, the one k-point (¼, ¼, ¼) and 0.01 eV of Gaussian smearing. A learned potential proposed each route, and r²SCAN and HSE06 each relaxed its ends and its elastic band, unless a member's note says otherwise. The other hybrids are single points on HSE06's path, and the other functionals on r²SCAN's. Each member has its own lowest route, so the partner atoms can differ, as well as what the series changes. A route has a start and an end. Each is this route's own local minimum, with the reactants or the products side by side, and their lowest form can lie well under it. Against 10 measured activation energies of H₂'s reaction with dangling bonds and of the H's loss, with zero-point terms, HSE06 was 0.35 eV off on average (16% of their size). That missed our marks, but beat predicting no change between like cases. The others' mean misses were: HISS 0.36 eV (17%), r²SCAN 0.39 eV (18%). At the Si and Ge of a channel, its barriers counted from H₂ in the gas were on average 0.33 eV too low (21%), and its energies to free an H atom 0.48 eV too high (18%). Some of the measured barriers count from H₂ dissolved in the oxide, which could move that first error by 0.1 eV (6%) either way. Those are all in Si, SiGe, SiC or SiO₂, and no other material's, passivant's or step's energy was checked. On SiO₂ on relaxed Si₀.₂₅Ge₀.₇₅(001): The alloy's order has two planes of pure Ge and two of half Ge in turn, which a trend with depth will follow."}], "members": [{"member": "25%: a dangling bond on Ge, backed by three Si, with Si₀.₇₅Ge₀.₂₅", "note": "In HSE06 the path passes a well of at least 0.46 eV, so it is more than one step, and only one of its tops was climbed. In r²SCAN the path from the end has to climb at least 0.51 eV out of a well past the top, which is more than its barrier. So no rate is given that way. In r²SCAN the path passes a well of at least 0.51 eV, so it is more than one step, and only one of its tops was climbed. In r²SCAN another route's end, with the products placed otherwise, lies 0.37 eV under this one's, so the barrier from there is that much higher.", "HSE06": 2.32, "HISS": 2.61, "r²SCAN": 2.24, "RPBE": 2.0}, {"member": "50%: a dangling bond on Ge, backed by two Si and one Ge, with Si₀.₅Ge₀.₅", "note": "In HSE06 the path from the end has to climb at least 0.50 eV out of a well past the top, which is more than its barrier. So no rate is given that way. In HSE06 the path passes a well of at least 0.50 eV, so it is more than one step, and only one of its tops was climbed. In r²SCAN the path from the end has to climb at least 0.73 eV out of a well past the top, which is more than its barrier. So no rate is given that way. In r²SCAN the path passes a well of at least 0.73 eV, so it is more than one step, and only one of its tops was climbed. In r²SCAN another route's end, with the products placed otherwise, lies 0.35 eV under this one's, so the barrier from there is that much higher.", "HSE06": 2.26, "HISS": 2.53, "r²SCAN": 2.19, "RPBE": 1.93}, {"member": "75%: a dangling bond on Ge, backed by two Ge and one Si, with Si₀.₂₅Ge₀.₇₅", "note": "In r²SCAN another route's end, with the products placed otherwise, lies 0.09 eV under this one's, so the barrier from there is that much higher.", "HSE06": 2.38, "HISS": 2.68, "r²SCAN": 2.34, "RPBE": 2.05}], "agreement": {"margin": 0.05, "all methods": {"on_each_member's_sign": {"agree": 3, "disagree": 0}, "on_each_pair's_order": {"agree": 1, "disagree": 0, "too_close_to_tell": 2}}, "HISS against HSE06": {"on_each_member's_sign": {"agree": 3, "disagree": 0}, "on_each_pair's_order": {"agree": 3, "disagree": 0}, "mean_difference": 0.287, "mean_absolute_difference_as_percent_of_the_mean_size": 12.4, "mean_absolute_difference_in_changes_between_members_as_percent_of_their_mean_size": 25.0}, "r²SCAN against HSE06": {"on_each_member's_sign": {"agree": 3, "disagree": 0}, "on_each_pair's_order": {"agree": 2, "disagree": 0, "too_close_to_tell": 1}, "mean_difference": -0.0633, "mean_absolute_difference_as_percent_of_the_mean_size": 2.7, "mean_absolute_difference_in_changes_between_members_as_percent_of_their_mean_size": 33.3}, "RPBE against HSE06": {"on_each_member's_sign": {"agree": 3, "disagree": 0}, "on_each_pair's_order": {"agree": 2, "disagree": 0, "too_close_to_tell": 1}, "mean_difference": -0.327, "mean_absolute_difference_as_percent_of_the_mean_size": 14.1, "mean_absolute_difference_in_changes_between_members_as_percent_of_their_mean_size": 8.3}}}, {"quantity": "the reverse barrier, in eV", "methods_and_checks": [{"for": ["25%: a dangling bond on Ge, backed by three Si, with Si₀.₇₅Ge₀.₂₅"], "about": "Plane-wave PAW DFT, with waves that fade out about a cutoff of 510 eV and end at 561, the one k-point (¼, ¼, ¼) and 0.01 eV of Gaussian smearing. A learned potential proposed each route, and r²SCAN and HSE06 each relaxed its ends and its elastic band, unless a member's note says otherwise. The other hybrids are single points on HSE06's path, and the other functionals on r²SCAN's. Each member has its own lowest route, so the partner atoms can differ, as well as what the series changes. A route has a start and an end. Each is this route's own local minimum, with the reactants or the products side by side, and their lowest form can lie well under it. Against 10 measured activation energies of H₂'s reaction with dangling bonds and of the H's loss, with zero-point terms, HSE06 was 0.35 eV off on average (16% of their size). That missed our marks, but beat predicting no change between like cases. The others' mean misses were: HISS 0.36 eV (17%), r²SCAN 0.39 eV (18%). At the Si and Ge of a channel, its barriers counted from H₂ in the gas were on average 0.33 eV too low (21%), and its energies to free an H atom 0.48 eV too high (18%). Some of the measured barriers count from H₂ dissolved in the oxide, which could move that first error by 0.1 eV (6%) either way. Those are all in Si, SiGe, SiC or SiO₂, and no other material's, passivant's or step's energy was checked. On SiO₂ on relaxed Si₀.₇₅Ge₀.₂₅(001): The alloy's order has two planes of pure Si and two of half Ge in turn, which a trend with depth will follow."}, {"for": ["50%: a dangling bond on Ge, backed by two Si and one Ge, with Si₀.₅Ge₀.₅"], "about": "Plane-wave PAW DFT, with waves that fade out about a cutoff of 510 eV and end at 561, the one k-point (¼, ¼, ¼) and 0.01 eV of Gaussian smearing. A learned potential proposed each route, and r²SCAN and HSE06 each relaxed its ends and its elastic band, unless a member's note says otherwise. The other hybrids are single points on HSE06's path, and the other functionals on r²SCAN's. Each member has its own lowest route, so the partner atoms can differ, as well as what the series changes. A route has a start and an end. Each is this route's own local minimum, with the reactants or the products side by side, and their lowest form can lie well under it. Against 10 measured activation energies of H₂'s reaction with dangling bonds and of the H's loss, with zero-point terms, HSE06 was 0.35 eV off on average (16% of their size). That missed our marks, but beat predicting no change between like cases. The others' mean misses were: HISS 0.36 eV (17%), r²SCAN 0.39 eV (18%). At the Si and Ge of a channel, its barriers counted from H₂ in the gas were on average 0.33 eV too low (21%), and its energies to free an H atom 0.48 eV too high (18%). Some of the measured barriers count from H₂ dissolved in the oxide, which could move that first error by 0.1 eV (6%) either way. Those are all in Si, SiGe, SiC or SiO₂, and no other material's, passivant's or step's energy was checked."}, {"for": ["75%: a dangling bond on Ge, backed by two Ge and one Si, with Si₀.₂₅Ge₀.₇₅"], "about": "Plane-wave PAW DFT, with waves that fade out about a cutoff of 510 eV and end at 561, the one k-point (¼, ¼, ¼) and 0.01 eV of Gaussian smearing. A learned potential proposed each route, and r²SCAN and HSE06 each relaxed its ends and its elastic band, unless a member's note says otherwise. The other hybrids are single points on HSE06's path, and the other functionals on r²SCAN's. Each member has its own lowest route, so the partner atoms can differ, as well as what the series changes. A route has a start and an end. Each is this route's own local minimum, with the reactants or the products side by side, and their lowest form can lie well under it. Against 10 measured activation energies of H₂'s reaction with dangling bonds and of the H's loss, with zero-point terms, HSE06 was 0.35 eV off on average (16% of their size). That missed our marks, but beat predicting no change between like cases. The others' mean misses were: HISS 0.36 eV (17%), r²SCAN 0.39 eV (18%). At the Si and Ge of a channel, its barriers counted from H₂ in the gas were on average 0.33 eV too low (21%), and its energies to free an H atom 0.48 eV too high (18%). Some of the measured barriers count from H₂ dissolved in the oxide, which could move that first error by 0.1 eV (6%) either way. Those are all in Si, SiGe, SiC or SiO₂, and no other material's, passivant's or step's energy was checked. On SiO₂ on relaxed Si₀.₂₅Ge₀.₇₅(001): The alloy's order has two planes of pure Ge and two of half Ge in turn, which a trend with depth will follow."}], "members": [{"member": "25%: a dangling bond on Ge, backed by three Si, with Si₀.₇₅Ge₀.₂₅", "note": "In HSE06 the path passes a well of at least 0.46 eV, so it is more than one step, and only one of its tops was climbed. In r²SCAN the path from the end has to climb at least 0.51 eV out of a well past the top, which is more than its barrier. So no rate is given that way. In r²SCAN the path passes a well of at least 0.51 eV, so it is more than one step, and only one of its tops was climbed. In r²SCAN another route's end, with the products placed otherwise, lies 0.37 eV under this one's, so the barrier from there is that much higher.", "HSE06": 0.3, "HISS": 0.4, "r²SCAN": 0.29, "RPBE": 0.2}, {"member": "50%: a dangling bond on Ge, backed by two Si and one Ge, with Si₀.₅Ge₀.₅", "note": "In HSE06 the path from the end has to climb at least 0.50 eV out of a well past the top, which is more than its barrier. So no rate is given that way. In HSE06 the path passes a well of at least 0.50 eV, so it is more than one step, and only one of its tops was climbed. In r²SCAN the path from the end has to climb at least 0.73 eV out of a well past the top, which is more than its barrier. So no rate is given that way. In r²SCAN the path passes a well of at least 0.73 eV, so it is more than one step, and only one of its tops was climbed. In r²SCAN another route's end, with the products placed otherwise, lies 0.35 eV under this one's, so the barrier from there is that much higher.", "HSE06": 0.31, "HISS": 0.39, "r²SCAN": 0.31, "RPBE": 0.22}, {"member": "75%: a dangling bond on Ge, backed by two Ge and one Si, with Si₀.₂₅Ge₀.₇₅", "note": "In r²SCAN another route's end, with the products placed otherwise, lies 0.09 eV under this one's, so the barrier from there is that much higher.", "HSE06": 0.76, "HISS": 0.84, "r²SCAN": 0.75, "RPBE": 0.68}], "agreement": {"margin": 0.05, "all methods": {"on_each_member's_sign": {"agree": 3, "disagree": 0}, "on_each_pair's_order": {"agree": 2, "disagree": 0, "too_close_to_tell": 1}}, "HISS against HSE06": {"on_each_member's_sign": {"agree": 3, "disagree": 0}, "on_each_pair's_order": {"agree": 2, "disagree": 0, "too_close_to_tell": 1}, "mean_difference": 0.0867, "mean_absolute_difference_as_percent_of_the_mean_size": 19.0, "mean_absolute_difference_in_changes_between_members_as_percent_of_their_mean_size": 4.3}, "r²SCAN against HSE06": {"on_each_member's_sign": {"agree": 3, "disagree": 0}, "on_each_pair's_order": {"agree": 2, "disagree": 0, "too_close_to_tell": 1}, "mean_difference": -0.00667, "mean_absolute_difference_as_percent_of_the_mean_size": 1.5, "mean_absolute_difference_in_changes_between_members_as_percent_of_their_mean_size": 2.2}, "RPBE against HSE06": {"on_each_member's_sign": {"agree": 3, "disagree": 0}, "on_each_pair's_order": {"agree": 2, "disagree": 0, "too_close_to_tell": 1}, "mean_difference": -0.09, "mean_absolute_difference_as_percent_of_the_mean_size": 19.7, "mean_absolute_difference_in_changes_between_members_as_percent_of_their_mean_size": 4.3}}}, {"quantity": "the reaction energy, in eV", "methods_and_checks": [{"for": ["25%: a dangling bond on Ge, backed by three Si, with Si₀.₇₅Ge₀.₂₅"], "about": "Plane-wave PAW DFT, with waves that fade out about a cutoff of 510 eV and end at 561, the one k-point (¼, ¼, ¼) and 0.01 eV of Gaussian smearing. A learned potential proposed each route, and r²SCAN and HSE06 each relaxed its ends and its elastic band, unless a member's note says otherwise. The other hybrids are single points on HSE06's path, and the other functionals on r²SCAN's. Each member has its own lowest route, so the partner atoms can differ, as well as what the series changes. A route has a start and an end. Each is this route's own local minimum, with the reactants or the products side by side, and their lowest form can lie well under it. Against 10 measured activation energies of H₂'s reaction with dangling bonds and of the H's loss, with zero-point terms, HSE06 was 0.35 eV off on average (16% of their size). That missed our marks, but beat predicting no change between like cases. The others' mean misses were: HISS 0.36 eV (17%), r²SCAN 0.39 eV (18%). At the Si and Ge of a channel, its barriers counted from H₂ in the gas were on average 0.33 eV too low (21%), and its energies to free an H atom 0.48 eV too high (18%). Some of the measured barriers count from H₂ dissolved in the oxide, which could move that first error by 0.1 eV (6%) either way. Those are all in Si, SiGe, SiC or SiO₂, and no other material's, passivant's or step's energy was checked. On SiO₂ on relaxed Si₀.₇₅Ge₀.₂₅(001): The alloy's order has two planes of pure Si and two of half Ge in turn, which a trend with depth will follow."}, {"for": ["50%: a dangling bond on Ge, backed by two Si and one Ge, with Si₀.₅Ge₀.₅"], "about": "Plane-wave PAW DFT, with waves that fade out about a cutoff of 510 eV and end at 561, the one k-point (¼, ¼, ¼) and 0.01 eV of Gaussian smearing. A learned potential proposed each route, and r²SCAN and HSE06 each relaxed its ends and its elastic band, unless a member's note says otherwise. The other hybrids are single points on HSE06's path, and the other functionals on r²SCAN's. Each member has its own lowest route, so the partner atoms can differ, as well as what the series changes. A route has a start and an end. Each is this route's own local minimum, with the reactants or the products side by side, and their lowest form can lie well under it. Against 10 measured activation energies of H₂'s reaction with dangling bonds and of the H's loss, with zero-point terms, HSE06 was 0.35 eV off on average (16% of their size). That missed our marks, but beat predicting no change between like cases. The others' mean misses were: HISS 0.36 eV (17%), r²SCAN 0.39 eV (18%). At the Si and Ge of a channel, its barriers counted from H₂ in the gas were on average 0.33 eV too low (21%), and its energies to free an H atom 0.48 eV too high (18%). Some of the measured barriers count from H₂ dissolved in the oxide, which could move that first error by 0.1 eV (6%) either way. Those are all in Si, SiGe, SiC or SiO₂, and no other material's, passivant's or step's energy was checked."}, {"for": ["75%: a dangling bond on Ge, backed by two Ge and one Si, with Si₀.₂₅Ge₀.₇₅"], "about": "Plane-wave PAW DFT, with waves that fade out about a cutoff of 510 eV and end at 561, the one k-point (¼, ¼, ¼) and 0.01 eV of Gaussian smearing. A learned potential proposed each route, and r²SCAN and HSE06 each relaxed its ends and its elastic band, unless a member's note says otherwise. The other hybrids are single points on HSE06's path, and the other functionals on r²SCAN's. Each member has its own lowest route, so the partner atoms can differ, as well as what the series changes. A route has a start and an end. Each is this route's own local minimum, with the reactants or the products side by side, and their lowest form can lie well under it. Against 10 measured activation energies of H₂'s reaction with dangling bonds and of the H's loss, with zero-point terms, HSE06 was 0.35 eV off on average (16% of their size). That missed our marks, but beat predicting no change between like cases. The others' mean misses were: HISS 0.36 eV (17%), r²SCAN 0.39 eV (18%). At the Si and Ge of a channel, its barriers counted from H₂ in the gas were on average 0.33 eV too low (21%), and its energies to free an H atom 0.48 eV too high (18%). Some of the measured barriers count from H₂ dissolved in the oxide, which could move that first error by 0.1 eV (6%) either way. Those are all in Si, SiGe, SiC or SiO₂, and no other material's, passivant's or step's energy was checked. On SiO₂ on relaxed Si₀.₂₅Ge₀.₇₅(001): The alloy's order has two planes of pure Ge and two of half Ge in turn, which a trend with depth will follow."}], "members": [{"member": "25%: a dangling bond on Ge, backed by three Si, with Si₀.₇₅Ge₀.₂₅", "note": "In HSE06 the path passes a well of at least 0.46 eV, so it is more than one step, and only one of its tops was climbed. In r²SCAN the path from the end has to climb at least 0.51 eV out of a well past the top, which is more than its barrier. So no rate is given that way. In r²SCAN the path passes a well of at least 0.51 eV, so it is more than one step, and only one of its tops was climbed. In r²SCAN another route's end, with the products placed otherwise, lies 0.37 eV under this one's, so the barrier from there is that much higher.", "HSE06": 2.03, "HISS": 2.21, "r²SCAN": 1.95, "RPBE": 1.8}, {"member": "50%: a dangling bond on Ge, backed by two Si and one Ge, with Si₀.₅Ge₀.₅", "note": "In HSE06 the path from the end has to climb at least 0.50 eV out of a well past the top, which is more than its barrier. So no rate is given that way. In HSE06 the path passes a well of at least 0.50 eV, so it is more than one step, and only one of its tops was climbed. In r²SCAN the path from the end has to climb at least 0.73 eV out of a well past the top, which is more than its barrier. So no rate is given that way. In r²SCAN the path passes a well of at least 0.73 eV, so it is more than one step, and only one of its tops was climbed. In r²SCAN another route's end, with the products placed otherwise, lies 0.35 eV under this one's, so the barrier from there is that much higher.", "HSE06": 1.95, "HISS": 2.15, "r²SCAN": 1.89, "RPBE": 1.71}, {"member": "75%: a dangling bond on Ge, backed by two Ge and one Si, with Si₀.₂₅Ge₀.₇₅", "note": "In r²SCAN another route's end, with the products placed otherwise, lies 0.09 eV under this one's, so the barrier from there is that much higher.", "HSE06": 1.62, "HISS": 1.83, "r²SCAN": 1.58, "RPBE": 1.37}], "agreement": {"margin": 0.05, "all methods": {"on_each_member's_sign": {"agree": 3, "disagree": 0}, "on_each_pair's_order": {"agree": 3, "disagree": 0}}, "HISS against HSE06": {"on_each_member's_sign": {"agree": 3, "disagree": 0}, "on_each_pair's_order": {"agree": 3, "disagree": 0}, "mean_difference": 0.197, "mean_absolute_difference_as_percent_of_the_mean_size": 10.5, "mean_absolute_difference_in_changes_between_members_as_percent_of_their_mean_size": 7.3}, "r²SCAN against HSE06": {"on_each_member's_sign": {"agree": 3, "disagree": 0}, "on_each_pair's_order": {"agree": 3, "disagree": 0}, "mean_difference": -0.06, "mean_absolute_difference_as_percent_of_the_mean_size": 3.2, "mean_absolute_difference_in_changes_between_members_as_percent_of_their_mean_size": 9.8}, "RPBE against HSE06": {"on_each_member's_sign": {"agree": 3, "disagree": 0}, "on_each_pair's_order": {"agree": 3, "disagree": 0}, "mean_difference": -0.24, "mean_absolute_difference_as_percent_of_the_mean_size": 12.9, "mean_absolute_difference_in_changes_between_members_as_percent_of_their_mean_size": 4.9}}}, {"quantity": "the top's height over the separated reactants, with the site neutral, any molecule in the gas and any carrier at the band edge of the material that each member names, in eV", "methods_and_checks": [{"for": ["25%: a dangling bond on Ge, backed by three Si, with Si₀.₇₅Ge₀.₂₅"], "about": "Plane-wave PAW DFT, with waves that fade out about a cutoff of 510 eV and end at 561, the one k-point (¼, ¼, ¼) and 0.01 eV of Gaussian smearing. A learned potential proposed each route, and r²SCAN and HSE06 each relaxed its ends and its elastic band, unless a member's note says otherwise. The other hybrids are single points on HSE06's path, and the other functionals on r²SCAN's. Each member has its own lowest route, so the partner atoms can differ, as well as what the series changes. A route has a start and an end. Each is this route's own local minimum, with the reactants or the products side by side, and their lowest form can lie well under it. Against 10 measured activation energies of H₂'s reaction with dangling bonds and of the H's loss, with zero-point terms, HSE06 was 0.35 eV off on average (16% of their size). That missed our marks, but beat predicting no change between like cases. The others' mean misses were: HISS 0.36 eV (17%), r²SCAN 0.39 eV (18%). At the Si and Ge of a channel, its barriers counted from H₂ in the gas were on average 0.33 eV too low (21%), and its energies to free an H atom 0.48 eV too high (18%). Some of the measured barriers count from H₂ dissolved in the oxide, which could move that first error by 0.1 eV (6%) either way. Those are all in Si, SiGe, SiC or SiO₂, and no other material's, passivant's or step's energy was checked. On SiO₂ on relaxed Si₀.₇₅Ge₀.₂₅(001): The alloy's order has two planes of pure Si and two of half Ge in turn, which a trend with depth will follow."}, {"for": ["50%: a dangling bond on Ge, backed by two Si and one Ge, with Si₀.₅Ge₀.₅"], "about": "Plane-wave PAW DFT, with waves that fade out about a cutoff of 510 eV and end at 561, the one k-point (¼, ¼, ¼) and 0.01 eV of Gaussian smearing. A learned potential proposed each route, and r²SCAN and HSE06 each relaxed its ends and its elastic band, unless a member's note says otherwise. The other hybrids are single points on HSE06's path, and the other functionals on r²SCAN's. Each member has its own lowest route, so the partner atoms can differ, as well as what the series changes. A route has a start and an end. Each is this route's own local minimum, with the reactants or the products side by side, and their lowest form can lie well under it. Against 10 measured activation energies of H₂'s reaction with dangling bonds and of the H's loss, with zero-point terms, HSE06 was 0.35 eV off on average (16% of their size). That missed our marks, but beat predicting no change between like cases. The others' mean misses were: HISS 0.36 eV (17%), r²SCAN 0.39 eV (18%). At the Si and Ge of a channel, its barriers counted from H₂ in the gas were on average 0.33 eV too low (21%), and its energies to free an H atom 0.48 eV too high (18%). Some of the measured barriers count from H₂ dissolved in the oxide, which could move that first error by 0.1 eV (6%) either way. Those are all in Si, SiGe, SiC or SiO₂, and no other material's, passivant's or step's energy was checked."}, {"for": ["75%: a dangling bond on Ge, backed by two Ge and one Si, with Si₀.₂₅Ge₀.₇₅"], "about": "Plane-wave PAW DFT, with waves that fade out about a cutoff of 510 eV and end at 561, the one k-point (¼, ¼, ¼) and 0.01 eV of Gaussian smearing. A learned potential proposed each route, and r²SCAN and HSE06 each relaxed its ends and its elastic band, unless a member's note says otherwise. The other hybrids are single points on HSE06's path, and the other functionals on r²SCAN's. Each member has its own lowest route, so the partner atoms can differ, as well as what the series changes. A route has a start and an end. Each is this route's own local minimum, with the reactants or the products side by side, and their lowest form can lie well under it. Against 10 measured activation energies of H₂'s reaction with dangling bonds and of the H's loss, with zero-point terms, HSE06 was 0.35 eV off on average (16% of their size). That missed our marks, but beat predicting no change between like cases. The others' mean misses were: HISS 0.36 eV (17%), r²SCAN 0.39 eV (18%). At the Si and Ge of a channel, its barriers counted from H₂ in the gas were on average 0.33 eV too low (21%), and its energies to free an H atom 0.48 eV too high (18%). Some of the measured barriers count from H₂ dissolved in the oxide, which could move that first error by 0.1 eV (6%) either way. Those are all in Si, SiGe, SiC or SiO₂, and no other material's, passivant's or step's energy was checked. On SiO₂ on relaxed Si₀.₂₅Ge₀.₇₅(001): The alloy's order has two planes of pure Ge and two of half Ge in turn, which a trend with depth will follow."}], "members": [{"member": "25%: a dangling bond on Ge, backed by three Si, with Si₀.₇₅Ge₀.₂₅", "note": "In HSE06 the path passes a well of at least 0.46 eV, so it is more than one step, and only one of its tops was climbed. In r²SCAN the path from the end has to climb at least 0.51 eV out of a well past the top, which is more than its barrier. So no rate is given that way. In r²SCAN the path passes a well of at least 0.51 eV, so it is more than one step, and only one of its tops was climbed. In r²SCAN another route's end, with the products placed otherwise, lies 0.37 eV under this one's, so the barrier from there is that much higher.", "HSE06": 2.32, "HISS": 2.6, "r²SCAN": 2.24, "RPBE": 2.0}, {"member": "50%: a dangling bond on Ge, backed by two Si and one Ge, with Si₀.₅Ge₀.₅", "note": "In HSE06 the path from the end has to climb at least 0.50 eV out of a well past the top, which is more than its barrier. So no rate is given that way. In HSE06 the path passes a well of at least 0.50 eV, so it is more than one step, and only one of its tops was climbed. In r²SCAN the path from the end has to climb at least 0.73 eV out of a well past the top, which is more than its barrier. So no rate is given that way. In r²SCAN the path passes a well of at least 0.73 eV, so it is more than one step, and only one of its tops was climbed. In r²SCAN another route's end, with the products placed otherwise, lies 0.35 eV under this one's, so the barrier from there is that much higher.", "HSE06": 2.26, "HISS": 2.53, "r²SCAN": 2.19, "RPBE": 1.93}, {"member": "75%: a dangling bond on Ge, backed by two Ge and one Si, with Si₀.₂₅Ge₀.₇₅", "note": "In r²SCAN another route's end, with the products placed otherwise, lies 0.09 eV under this one's, so the barrier from there is that much higher.", "HSE06": 2.38, "HISS": 2.67, "r²SCAN": 2.34, "RPBE": 2.05}], "agreement": {"margin": 0.05, "all methods": {"on_each_member's_sign": {"agree": 3, "disagree": 0}, "on_each_pair's_order": {"agree": 1, "disagree": 0, "too_close_to_tell": 2}}, "HISS against HSE06": {"on_each_member's_sign": {"agree": 3, "disagree": 0}, "on_each_pair's_order": {"agree": 3, "disagree": 0}, "mean_difference": 0.28, "mean_absolute_difference_as_percent_of_the_mean_size": 12.1, "mean_absolute_difference_in_changes_between_members_as_percent_of_their_mean_size": 16.7}, "r²SCAN against HSE06": {"on_each_member's_sign": {"agree": 3, "disagree": 0}, "on_each_pair's_order": {"agree": 2, "disagree": 0, "too_close_to_tell": 1}, "mean_difference": -0.0633, "mean_absolute_difference_as_percent_of_the_mean_size": 2.7, "mean_absolute_difference_in_changes_between_members_as_percent_of_their_mean_size": 33.3}, "RPBE against HSE06": {"on_each_member's_sign": {"agree": 3, "disagree": 0}, "on_each_pair's_order": {"agree": 2, "disagree": 0, "too_close_to_tell": 1}, "mean_difference": -0.327, "mean_absolute_difference_as_percent_of_the_mean_size": 14.1, "mean_absolute_difference_in_changes_between_members_as_percent_of_their_mean_size": 8.3}}}]}